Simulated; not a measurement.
{"formula": "Pt2AuAl2", "space_group": "P4/mbm", "property": "electric field gradients and quadrupole couplings", "method": {"name": "r²SCAN", "program": "dft", "known_error": "These runs use's own PAW data, which differ from the ground state's."}, "notes": ["The gradients are for atoms at rest. Vzz is the tensor's principal value of largest size. A coupling is the size of eQVzz/h, for the isotope's tabulated quadrupole moment Q (Stone, IAEA, INDC(NDS)-0833, 2021).", "Spin–orbit coupling is left out, which can move the gradients at and beside Pt and Au. In our tests it moved some heavy elements' by next to nothing, and Bi's in Bi₂Se₃ by over half.", "We haven't compared a gradient at Pt with measurement, so the known error doesn't cover it."], "caution": "Some of these results are doubtful; see the notes after them.", "values": {"sites": {"Pt": {"Vzz_1e21_V_per_m2": -9.83, "asymmetry": 0.86}, "Au": {"Vzz_1e21_V_per_m2": 10.1, "asymmetry": 0.0, "Vzz_axis": "along c (towards a neighbouring Au)", "isotope": "197Au", "quadrupole_coupling_size_MHz": 134, "highest_NQR_line_MHz": 66.9}, "Al": {"Vzz_1e21_V_per_m2": 2.51, "asymmetry": 0.9, "isotope": "27Al", "quadrupole_coupling_size_MHz": 8.89, "highest_NQR_line_MHz": 2.39}}}, "structure": {"cell": {"a": 7.391, "c": 2.818}, "sites": [["Pt", "4g", 0.142, 0.642, 0], ["Au", "2a", 0, 0, 0], ["Al", "4h", 0.3451, 0.8451, 0.5]], "relaxed_in": "r²SCAN", "starting_structure": "a calculated one from the Alexandria database"}, "ground_state": {"method": "r²SCAN", "program": "dft", "energy_above_hull_meV_per_atom": 48, "magnetic_order": "none"}, "notes_on_the_results": {"notes": ["By Löwdin's projections in the DFT code, Au's d orbitals hold 9.68 electrons, and dxy + dx²−y² − (dxz + dyz)/2 − dz² is −0.04, with z along the axis of Vzz. These counts move charge from anions to cations, so they compare only between sites with like neighbours, and to about 0.03 electron. A positive imbalance makes Vzz more positive, but uneven p orbitals, which aren't counted, often outweigh it.", "The gradient at Pt is what is left of large parts that cancel.", "The gradient at Au is less sure than the known error says. Those of linear gold(I) were 11 to 38% too small, and those of square-planar gold(III) up to 1.9 mm/s off, most of all where the measured one is near zero.", "At Pt and Al, a coarser mesh of k-points may change the gradient by up to a quarter, or by 0.04 × 10²¹ V/m² where it is small.", "Where the asymmetry is near 1, Vzz's sign and axis say little."]}, "run_times": {"this_property": ["r²SCAN single point with electric field gradients (10 atoms, 2,592 k-points): 69 s on 4 vCPUs (Intel Xeon).", "r²SCAN single point with electric field gradients on a coarser k-mesh as a check (10 atoms, 1,152 k-points): 23 s on 4 vCPUs (Intel Xeon).", "r²SCAN single point (10 atoms, 550 k-points): 21 s on 4 vCPUs (AMD EPYC).", "Together these used 7.5 vCPU-minutes."]}}